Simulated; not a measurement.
{"formula": "BaCu2MnCl8", "space_group": "C2/m", "property": "magnetic ground state among collinear orders", "method": {"name": "r²SCAN+U+rVV10 (U = 1.7 eV on Mn)", "program": "dft", "known_error": "On oxides and halides with a U in our tests, it told rightly whether a magnet has a net moment or is an antiferromagnet in 158 of 184, missed measured ordered moments by 0.3 μB on average, and gave an order to 10 of 11 that really have none. Its competing phases and elements may have used any of our builds. Put on one zero, their energies agreed within 0.13 meV per atom in nine of ten, but about one magnetic run in fifty ended in another state."}, "notes": ["The moments are spins alone, and a site's is that within a sphere whose radius is about 0.4 of its atom's shortest bond.", "A label such as Cl1 counts that element's sites, in the structure's order.", "r²SCAN binds monovalent Cu in halides too weakly against divalent Cu and the metal, by 0.3 to 0.5 eV for each Cu atom in our tests against measurement. So it makes the real CuCl, CuBr and CuI unstable, and halides with less Cu too stable."], "caution": "Some of these results are doubtful; see the notes after them.", "structure": {"cell": {"a": 9.332, "b": 7.194, "c": 9.074, "beta": 92.15}, "sites": [["Ba", "2a", 0, 0, 0], ["Cu", "4i", 0.3639, 0, 0.7217], ["Mn", "2c", 0, 0, 0.5], ["Cl", "4i", 0.2612, 0, 0.501], ["Cl", "4i", 0.3244, 0, 0.9601], ["Cl", "8j", -0.0003, 0.2329, 0.7095]], "relaxed_in": "r²SCAN+U+rVV10 (U = 1.7 eV on Mn)", "starting_structure": "a calculated one from the Alexandria database"}, "values": {"magnetic_order": "ferrimagnetic", "kind_of_order_is_decided_in_this_method": false, "net_moment_μB_per_formula_unit": 3.0, "magnetisation_T": 0.11, "site_moments_μB": {"Cu": -0.54, "Mn": 4.33, "Cl1": -0.06, "Cl2": -0.06, "Cl3": -0.05}, "list_of_orders": [{"order": "parallel spins on Mn with Cu opposed", "energy_meV_per_magnetic_atom": 0}, {"order": "spins opposed in none of the Mn–Mn pairs at 5.89 Å and all at 9.07 Å", "energy_meV_per_magnetic_atom": 0.1}, {"order": "spins opposed in half of the Mn–Mn pairs at 5.89 Å and all at 9.07 Å", "energy_meV_per_magnetic_atom": 10.2}, {"order": "spins opposed in half of the Mn–Mn pairs at 5.89 Å and none at 9.07 Å", "energy_meV_per_magnetic_atom": 10.3}, {"order": "spins opposed in all of the Mn–Mn pairs at 5.89 Å and none at 9.07 Å", "energy_meV_per_magnetic_atom": 53}]}, "ground_state": {"method": "r²SCAN+U+rVV10", "program": "dft", "energy_above_hull_meV_per_atom": 93}, "notes_on_the_results": {"notes": ["By their coarse meshes of k-points, the list's energies can be several meV off.", "The magnetic order is undecided, since the lowest states are too close to rank with confidence. One of them has opposed spins and no net moment, and the values are for another. Spins are opposed in all of the Cu–Mn pairs at 3.88 Å and in all at 4.33 Å.", "This is the lowest state found from eight collinear starts. The list's distances and energies, per Cu or Mn atom, are from rougher runs with fewer k-points, on the structure relaxed from parallel spins. With the full k-points, and relaxed only where that promised a gain, the best other state whose large spins aren't parallel lies 0.1 meV per Cu or Mn atom higher. The gap depends on the order: in r²SCAN+U+rVV10 and on the same k-points, another state, with opposed spins and no net moment, has a gap that is 0.05 eV wider. The list leaves out further states, from +10.5 up.", "The electrons with a U may settle in several states, and this is the lowest that a search found in this cell.", "The crystal has moments on Cu, which has no U, and in our tests on such compounds so narrow a gap in r²SCAN+U+rVV10 was typically a seventh of HSE06's."]}}